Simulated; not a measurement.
{"formula": "LiMg2InSe4", "space_group": "Pmn2_1", "property": "point defect", "of": {"defect": "Li vacancy"}, "method": {"name": "r²SCAN+rVV10 supercell at one k-point, searched from several starting structures in PBEsol, corrected for its size, and set against HSE06's band edges", "program": "VASP 6.6.1, with our DFT code for the band edges and the permittivity, and pydefect 0.10.1 for the correction"}, "notes": ["Charges from +1 to −1 were calculated, in a supercell of 48 atoms whose images lie 9.9 Å apart. There, at one mean-value k-point, away from Γ, VASP relaxed seven defect structures with PBEsol, and then, with r²SCAN+rVV10, the best at each charge that the defect held. A relaxation stops, often at its first step in the second functional, once it is predicted to gain under 4 meV more in the first or 8 meV in the second, and that gain is counted. One that runs out of steps may have up to 50 meV left. The size correction (after Kumagai and Oba) uses a static permittivity of 7.0 to 7.6 by axis.", "The remaining notes are on the crystal's structure and ground state.", "The gap in r²SCAN+rVV10 is typically 20 to 30% too narrow, by our tests."], "caution": "Some of these results are doubtful; see the notes after them.", "values": {"stable_charges": null, "transition_levels": null, "formation_energy_with_fermi_level_at_valence_band_top_eV": null, "formation_energy_with_fermi_level_in_mid_gap_eV": null}, "structure": {"cell": {"a": 8.431, "b": 7.248, "c": 6.813}, "sites": [["Li", "2a", 0, 0.1624, 0], ["Mg", "4b", 0.2486, 0.3324, 0.4988], ["In", "2a", 0, 0.8309, 0.4977], ["Se", "2a", 0, 0.1668, 0.6269], ["Se", "2a", 0, 0.8313, 0.1171], ["Se", "4b", 0.246, 0.3326, 0.1211]], "relaxed_in": "r²SCAN+rVV10", "starting_structure": "a calculated one from the Alexandria database"}, "ground_state": {"method": "r²SCAN+rVV10", "program": "our DFT code", "energy_above_hull_meV_per_atom": 13, "magnetic_order": "none"}, "notes_on_the_results": {"notes": ["The band edges are HSE06's, by our DFT code, 3.1 eV apart. Aligned by the mean electrostatic potential, HSE06's valence-band top lies 0.32 eV below r²SCAN+rVV10's, and its conduction-band bottom 0.15 eV above r²SCAN+rVV10's, whose gap is 2.64 eV with the supercell's settings. Unless it is said below, a deep level stays put while those edges move, so its depth changes by that edge's shift.", "The defect's levels aren't settled, since at a charge of +1 the whole cell rearranged. Started from the same rearrangement, the perfect supercell gains nothing that matters in PBEsol, so the rearrangement is the defect's own, and reaches too far for this cell.", "The study goes on without counting those runs of the defect, so none of the numbers below is settled. As the Fermi level rises through the gap, the defect's charge goes from 0 to −1. (0/−1) lies 1.04 eV above the valence-band top and 2.06 eV below the conduction-band bottom: its hole traps itself on a single Se (one with 1 In and 2 Mg neighbours). That comes from the closed shell's own orbital, counted from the band edge, which avoids the self-interaction that spreads such a carrier. This level moves with that edge, so HSE06's shift is no part of its depth.", "At a charge of −1, its 4 nearest Se (at first 2.54 Å away) move about 0.1 Å inwards. At a charge of 0 the defect has the trapped hole. 71% of its orbital is on one Se. The Se's 2 bonds to Mg, of 2.54 Å, lengthen by 0.10 Å, and its bond to In, of 2.56 Å, lengthens by 0.12 Å. The Se moves 0.28 Å relative to those neighbours.", "Formation energy, not settled: 0.67 eV with the Fermi level in mid-gap (1.18 eV at the valence-band top and −0.89 eV at the conduction-band bottom), under the conditions of growth that favour the defect most, with a chemical potential, counted from the element at 0 K, of −2.35 eV for Li, in equilibrium with solid MgSe from the Materials Project, solid LiInSe₂ from the Materials Project, solid MgSe₂ from the Materials Project and solid MgIn₂Se₄ from the Materials Project. Under the conditions that favour it least, it costs 0.88 eV more. Where the energy is below zero, the defect would form until it had moved the Fermi level. These energies put the crystal 13 meV per atom above its competing phases of other formulas, which is within the functional's error, so it is taken as level with them, which narrows the chemical potentials' range or fixes them.", "At a charge of 0 the defect can capture an electron from the conduction-band bottom, which frees 2.06 eV. Its luminescence isn't settled, since its levels aren't, so these numbers are only for information. The atoms then move, by 4.6 amu^½ Å in mass-weighted distance, and give 0.47 eV to phonons, so the emission peaks at 1.59 eV. Of that relaxation, 0.13 eV is the correction for the cell's size, mostly for the ions' polarisation beyond it. The motion and its forces are only those within the cell. By the forces that set off that motion, the phonons' mean energy is 25 meV, and so the Huang–Rhys factor is 19. That makes the band 0.26 eV wide at half its height in the cold, and 0.38 eV at 300 K. The two states' parabolas cross 1.3 eV up, which is the classical barrier to capture without light. Any error in HSE06's gap passes into these energies.", "At a charge of +1 at least one starting structure didn't settle, or rearranged the whole cell, and is left out.", "These further numbers aren't settled. A state at a charge of +1 isn't counted, since the whole cell rearranged. If it is counted, then by r²SCAN+rVV10's own states, at +1, 0 and −1, without the trapped one, (+1/0) lies 0.36 eV above the valence-band top."], "on_the_method": {"known_error": "This sort of defect wasn't checked systematically, but donors' levels deeper than 0.1 eV were 0.4 eV from measured ones on average, and anion vacancies' 0.6 eV; formation energies were 0.5 eV off for Schottky and Frenkel pairs, nearly all in halides, and a like calculation of neutral oxygen vacancies was 0.8 eV off."}}, "run_times": {"this_property": ["Our DFT code, r²SCAN single point, 2 runs (16 atoms): 16 s (24 k-points) and 33 s (96 k-points) on 4 vCPUs (Intel Xeon).", "Our DFT code, r²SCAN single point with band energies (16 atoms, 24 k-points, bands at 54 k-points): 28 s on 16 vCPUs (Intel Xeon).", "Our DFT code, r²SCAN single point with band energies, 2 runs (16 atoms, bands at 4 k-points): 20 s (24 k-points) and 26 s (54 k-points) on 4 vCPUs (Intel Xeon).", "Our DFT code, HSE06 single point with band energies (16 atoms, 36 k-points, bands at 2 k-points): 3.5 min on 16 vCPUs (Intel Xeon).", "Our DFT code, r²SCAN DFPT Γ-point phonons, permittivity and Born charges with their ground state (16 atoms, 36 k-points, further k-points of its own for the field's response): 2.1 min on 16 vCPUs (Intel Xeon).", "pydefect, finite-size charge corrections, 15 runs: 2 to 4 s each on 4 vCPUs (AMD EPYC), summing to 41 s.", "Its runs, timed or not, include those on the perfect crystal, and any on an element, but not those behind its hull of competing phases."]}}